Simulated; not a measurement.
{"material": "amorphous SiO₂/largely crystalline HfO₂ with an oxide layer of 50% Ca and 50% Mg", "family": "dipole layers between amorphous silica and largely crystalline hafnia", "design": {"dopant": "Mg", "codopant": "Ca", "share": 50}, "added_cations_1e14_per_cm2": {"Ca": 3.63, "Mg": 3.63}, "method": "Learned potentials made this structure. NEP89 quenched the two films, and PET-MAD relaxed them, and then, with every mass set to 25 u, melted the middle of the stack at 5000 K, held it at 3200 K for 4.5 ps, cooled it to 1400 K in 9 ps and then to 100 K, and relaxed it. r²SCAN at 500 eV (PAW, Γ point, dipole correction) then relaxed it for up to 12 steps, towards 0.12 eV/Å. Atoms tagged 0 stayed where the potentials put them, and those tagged 2 moved as one body. The undoped stacks' and crystalline oxides' values were calculated beforehand in the DFT code, with the same PAW files. A threshold shift is the vacuum step of a blank, which is the same stack with a layer of HfO₂, less this stack's.", "check_against_measurements": "This method missed its check: for six elements, differences between mean shifts were 0.32 V off, where 0.25 was allowed and predicting no change gives 0.44. That supports a large change's direction, and not its size. The other quantities are unchecked. No measured shift was compared for Ca.", "limits": "There is no silicon channel, gate metal or fixed charge, and the layer was put at the interface by hand. The potentials have no explicit long-range electrostatics. PET-MAD's energies favour large dipoles more than r²SCAN's do, so it probably exaggerates differences between layers. The slab's free faces can set its gap. The melt's height is fixed by an assumed volume for each oxide, which the added thickness mostly repeats.", "note": "This is one small glass. Its step scatters from glass to glass by 0.6 to 1.2 V, depending on the layer, so only the mean of many is a prediction. A state's shares are as the DFT code divides it among the atoms, and another division would give other shares.", "zero_of_the_shifts": "The blank only adds HfO₂ to HfO₂, which should shift nothing, yet its vacuum step lies 0.26 ± 0.05 V from that of the stack with no layer, for an unknown cause. So the zero of these shifts is unsure by about that much, and those from the blank were mostly more negative than the measured ones.", "threshold_shift_of_all_cells_V": {"mean": -0.598, "standard_error": 0.076, "cells": 128, "mean_from_the_stack_with_no_layer": -0.333}, "r2SCAN": {"vacuum_step_hafnia_less_silica_eV": -1.022, "slab_gap_eV": 4.472, "highest_filled_state_shares": {"Si": 0.0, "O": 0.96, "Hf": 0.04, "Ca": 0.0, "Mg": 0.0}, "lowest_empty_state_shares": {"Si": 0.03, "O": 0.47, "Hf": 0.47, "Ca": 0.01, "Mg": 0.03}, "threshold_shift_V": -0.911, "largest_force_left_eV_per_angstrom": 0.073, "dopants": {"Ca": {"effective_coordination_number": 5.1, "oxygen_bond_angstrom": 2.387, "share_of_its_oxygens_on_Si": 0.33, "share_of_its_oxygens_on_Hf": 0.83}, "Mg": {"effective_coordination_number": 4.15, "oxygen_bond_angstrom": 1.987, "share_of_its_oxygens_on_Si": 0.44, "share_of_its_oxygens_on_Hf": 0.62}}, "Si_O_Si_bridges": 45, "oxygens_on_one_Si": 7, "O_O_bonds": 0}, "structure_from_the_learned_potentials": {"cell_angstrom": [10.5, 10.5, 28.0], "elements": "Si O O O O Si Si O O O Si O Si O O Si Si O Si Si O O O O O O O Si O O Si O O O O O O O Si O Si Si O O Si O Si O O O O Si O O O O Si O O O Si O O Si O O Si O O Si Si Si O Hf Hf O O O O O O O O Hf O Hf O O O O O Hf O Hf O Hf O O O O O Hf Hf O O Hf Hf O O O O O Hf Hf O O O O Hf Hf O O O O Hf Hf O O O O Hf Hf O O Hf Hf O Hf Hf O O O Hf O Ca Mg Mg O O Ca O O Ca O O Mg O Mg O Ca", "tags": "0000010110110111001010101011001011000011011001010110110111100001101001002212221211111122212121211221211122121112221111221221121112222221122122111111111111111111", "positions_angstrom": [[2.89, 8.423, 5.672], [7.888, 6.806, 6.02], [8.286, 2.009, 6.998], [9.665, 8.575, 5.524], [4.387, 8.602, 5.096], [6.116, 4.946, 10.955], [6.776, 9.222, 8.553], [3.631, 2.327, 9.971], [0.612, 4.532, 12.835], [8.072, 8.752, 7.689], [0.361, 10.016, 12.302], [8.809, 7.363, 10.536], [1.938, 3.24, 6.739], [7.281, 10.403, 9.559], [9.43, 9.227, 16.459], [8.967, 5.88, 9.846], [1.843, 8.073, 8.213], [3.144, 2.26, 6.259], [8.501, 7.888, 12.11], [1.388, 6.0, 6.214], [7.028, 0.738, 12.255], [4.971, 0.527, 5.506], [1.792, 9.251, 12.173], [1.742, 9.541, 5.314], [10.356, 5.336, 10.502], [8.966, 5.626, 8.208], [6.043, 4.093, 12.364], [0.481, 4.224, 14.451], [0.643, 9.047, 7.672], [0.4, 2.81, 6.434], [10.239, 1.405, 10.093], [2.182, 4.626, 5.976], [4.152, 8.422, 11.499], [6.088, 2.025, 10.359], [7.006, 9.18, 5.261], [5.868, 2.868, 5.951], [1.496, 6.551, 7.745], [10.315, 5.756, 5.916], [2.541, 8.112, 11.337], [7.712, 5.021, 10.55], [8.16, 8.385, 6.095], [7.338, 1.037, 10.741], [9.566, 9.043, 12.595], [10.125, 0.452, 6.044], [8.85, 5.644, 6.585], [0.95, 2.393, 10.527], [0.329, 9.528, 6.134], [2.163, 8.206, 9.762], [4.987, 1.571, 8.01], [8.749, 1.881, 10.558], [1.886, 6.708, 11.856], [9.874, 1.693, 7.016], [0.041, 0.0, 10.783], [6.052, 8.154, 9.553], [2.157, 7.042, 5.236], [6.932, 8.446, 12.022], [5.673, 7.942, 11.111], [2.33, 4.488, 10.746], [8.626, 6.74, 13.226], [5.635, 9.435, 7.426], [4.702, 1.822, 6.418], [6.578, 3.609, 8.312], [3.113, 8.473, 7.289], [1.163, 5.3, 11.5], [0.62, 0.667, 13.4], [1.97, 3.516, 8.324], [2.235, 3.14, 9.858], [10.328, 1.296, 8.5], [8.047, 4.34, 6.12], [5.337, 2.781, 9.108], [7.188, 3.207, 6.842], [5.518, 9.542, 5.813], [3.523, 1.965, 21.076], [0.022, 0.494, 22.469], [3.614, 9.023, 18.766], [7.018, 1.964, 21.081], [5.267, 4.452, 22.846], [5.273, 6.893, 22.897], [3.757, 5.329, 15.207], [5.274, 9.701, 22.842], [5.667, 9.981, 15.411], [0.684, 0.283, 17.814], [0.549, 7.307, 17.247], [3.738, 9.343, 15.616], [5.546, 2.235, 14.863], [10.39, 1.819, 18.779], [0.019, 4.492, 20.889], [0.017, 7.216, 21.084], [0.027, 9.744, 20.885], [8.073, 0.757, 15.372], [1.775, 9.699, 22.84], [4.996, 4.08, 14.31], [3.52, 4.493, 20.89], [4.009, 4.394, 18.666], [0.02, 1.967, 21.083], [7.032, 1.828, 18.911], [8.802, 7.969, 19.176], [3.52, 7.214, 21.086], [8.768, 4.452, 22.844], [5.46, 5.61, 18.358], [7.024, 7.212, 21.078], [8.194, 3.923, 16.386], [6.961, 6.968, 18.52], [2.289, 5.18, 17.791], [1.774, 1.64, 22.892], [3.523, 0.494, 22.467], [4.77, 1.468, 16.534], [8.766, 6.896, 22.904], [6.005, 0.441, 17.871], [1.413, 3.039, 15.025], [8.722, 2.944, 19.324], [3.526, 9.738, 20.885], [7.021, 5.746, 22.473], [8.769, 3.082, 21.371], [5.261, 2.893, 19.335], [5.404, 8.246, 19.263], [9.43, 3.762, 14.667], [10.159, 2.946, 17.128], [7.019, 0.496, 22.472], [8.77, 8.332, 21.369], [3.598, 7.86, 17.132], [1.768, 4.448, 22.845], [8.774, 9.705, 22.837], [8.442, 5.57, 17.474], [2.364, 6.52, 16.093], [1.77, 8.33, 21.368], [1.76, 8.482, 19.266], [8.561, 0.49, 18.369], [6.813, 2.812, 17.198], [5.268, 1.645, 22.899], [5.269, 3.084, 21.371], [5.273, 8.33, 21.37], [1.764, 6.891, 22.898], [7.021, 9.742, 20.888], [0.016, 5.744, 22.474], [7.512, 9.98, 16.769], [3.566, 10.431, 17.421], [1.771, 3.082, 21.369], [3.517, 5.744, 22.476], [2.529, 8.055, 14.792], [8.768, 1.645, 22.898], [7.021, 4.49, 20.89], [10.415, 8.927, 18.237], [1.555, 2.928, 19.16], [9.281, 7.13, 15.627], [1.761, 3.336, 17.017], [4.677, 2.685, 11.631], [3.246, 0.705, 15.119], [6.929, 4.622, 14.975], [0.063, 5.535, 18.744], [7.068, 7.975, 16.889], [5.539, 6.363, 11.366], [10.278, 0.847, 15.564], [0.68, 5.607, 15.254], [5.058, 4.239, 9.977], [6.632, 0.712, 14.097], [3.661, 3.037, 13.162], [2.312, 1.788, 13.817], [3.739, 3.042, 17.122], [8.233, 4.576, 13.014]]}, "structure_after_r2SCAN": {"cell_angstrom": [10.5, 10.5, 28.0], "elements": "Si O O O O Si Si O O O Si O Si O O Si Si O Si Si O O O O O O O Si O O Si O O O O O O O Si O Si Si O O Si O Si O O O O Si O O O O Si O O O Si O O Si O O Si O O Si Si Si O Hf Hf O O O O O O O O Hf O Hf O O O O O Hf O Hf O Hf O O O O O Hf Hf O O Hf Hf O O O O O Hf Hf O O O O Hf Hf O O O O Hf Hf O O O O Hf Hf O O Hf Hf O Hf Hf O O O Hf O Ca Mg Mg O O Ca O O Ca O O Mg O Mg O Ca", "tags": "0000010110110111001010101011001011000011011001010110110111100001101001002212221211111122212121211221211122121112221111221221121112222221122122111111111111111111", "positions_angstrom": [[2.89, 8.423, 5.672], [7.888, 6.806, 6.02], [8.286, 2.009, 6.998], [9.665, 8.575, 5.524], [4.387, 8.602, 5.096], [6.127, 4.873, 10.954], [6.776, 9.222, 8.553], [3.666, 2.272, 9.939], [0.632, 4.359, 12.752], [8.072, 8.752, 7.689], [0.34, 9.884, 12.239], [8.773, 7.286, 10.518], [1.938, 3.24, 6.739], [7.339, 10.426, 9.481], [9.546, 8.834, 16.316], [8.964, 5.81, 9.843], [1.843, 8.073, 8.213], [3.144, 2.26, 6.259], [8.5, 7.743, 12.109], [1.388, 6.0, 6.214], [7.065, 0.628, 12.171], [4.971, 0.527, 5.506], [1.792, 9.163, 12.136], [1.742, 9.541, 5.314], [10.362, 5.266, 10.474], [8.966, 5.626, 8.208], [6.054, 3.997, 12.344], [0.544, 3.915, 14.34], [0.643, 9.047, 7.672], [0.4, 2.81, 6.434], [10.272, 1.342, 10.094], [2.182, 4.626, 5.976], [4.161, 8.334, 11.532], [6.148, 2.007, 10.323], [7.006, 9.18, 5.261], [5.868, 2.868, 5.951], [1.496, 6.551, 7.745], [10.315, 5.756, 5.916], [2.553, 8.016, 11.33], [7.725, 4.92, 10.533], [8.16, 8.385, 6.095], [7.393, 1.013, 10.689], [9.581, 8.886, 12.569], [10.125, 0.452, 6.044], [8.85, 5.644, 6.585], [1.02, 2.277, 10.525], [0.329, 9.528, 6.134], [2.194, 8.162, 9.754], [4.987, 1.571, 8.01], [8.804, 1.868, 10.579], [1.875, 6.619, 11.824], [9.874, 1.693, 7.016], [0.005, -0.106, 10.73], [6.058, 8.194, 9.59], [2.157, 7.042, 5.236], [6.943, 8.348, 12.081], [5.69, 7.885, 11.134], [2.356, 4.421, 10.721], [8.639, 6.535, 13.153], [5.635, 9.435, 7.426], [4.702, 1.822, 6.418], [6.578, 3.609, 8.312], [3.113, 8.473, 7.289], [1.171, 5.204, 11.467], [0.608, 0.529, 13.326], [1.97, 3.516, 8.324], [2.267, 3.074, 9.842], [10.328, 1.296, 8.5], [8.047, 4.34, 6.12], [5.35, 2.766, 9.101], [7.188, 3.207, 6.842], [5.518, 9.542, 5.813], [3.652, 1.476, 20.906], [0.151, 0.005, 22.299], [3.74, 8.612, 18.603], [7.148, 1.475, 20.91], [5.397, 3.963, 22.676], [5.403, 6.404, 22.727], [3.827, 5.017, 15.13], [5.404, 9.212, 22.672], [5.766, 9.572, 15.254], [0.826, -0.127, 17.664], [0.651, 6.943, 17.127], [3.827, 8.98, 15.462], [5.642, 1.874, 14.758], [10.535, 1.412, 18.618], [0.149, 4.003, 20.719], [0.146, 6.726, 20.914], [0.157, 9.254, 20.715], [8.162, 0.359, 15.245], [1.904, 9.209, 22.67], [5.087, 3.762, 14.302], [3.649, 4.004, 20.72], [4.119, 3.962, 18.526], [0.15, 1.478, 20.913], [7.165, 1.376, 18.753], [8.932, 7.511, 19.022], [3.65, 6.724, 20.916], [8.898, 3.963, 22.674], [5.576, 5.162, 18.22], [7.154, 6.722, 20.908], [8.316, 3.514, 16.279], [7.075, 6.528, 18.368], [2.398, 4.806, 17.687], [1.904, 1.151, 22.722], [3.652, 0.005, 22.297], [4.881, 1.087, 16.421], [8.896, 6.407, 22.734], [6.135, -0.002, 17.719], [1.517, 2.763, 14.888], [8.848, 2.484, 19.161], [3.656, 9.249, 20.715], [7.15, 5.256, 22.303], [8.898, 2.593, 21.201], [5.363, 2.415, 19.152], [5.518, 7.792, 19.095], [9.505, 3.416, 14.527], [10.28, 2.514, 16.964], [7.149, 0.007, 22.302], [8.899, 7.843, 21.198], [3.725, 7.482, 16.962], [1.897, 3.959, 22.675], [8.904, 9.216, 22.667], [8.562, 5.144, 17.383], [2.426, 6.188, 15.992], [1.899, 7.84, 21.198], [1.888, 8.049, 19.106], [8.701, 0.028, 18.226], [6.942, 2.376, 17.056], [5.398, 1.156, 22.729], [5.399, 2.595, 21.201], [5.403, 7.841, 21.2], [1.894, 6.401, 22.728], [7.15, 9.252, 20.718], [0.145, 5.255, 22.304], [7.616, 9.548, 16.606], [3.688, 10.044, 17.283], [1.901, 2.593, 21.199], [3.647, 5.254, 22.306], [2.57, 7.712, 14.669], [8.898, 1.156, 22.728], [7.151, 4.0, 20.72], [10.521, 8.556, 18.11], [1.715, 2.473, 18.991], [9.317, 6.737, 15.554], [1.866, 2.993, 16.862], [4.726, 2.541, 11.598], [3.343, 0.351, 14.992], [7.04, 4.275, 14.917], [0.184, 5.227, 18.647], [7.206, 7.53, 16.732], [5.579, 6.304, 11.324], [10.352, 0.456, 15.474], [0.72, 5.264, 15.196], [5.053, 4.202, 9.969], [6.708, 0.37, 13.992], [3.739, 2.766, 13.137], [2.401, 1.48, 13.731], [3.857, 2.693, 16.918], [8.297, 4.329, 12.927]]}, "run_times": ["melt and quench of 2 cells with the learned potential PET-MAD, 64 runs (160 atoms): 2,110 to 10,808 s each on 4 vCPUs (AMD EPYC, Intel Xeon).", "r²SCAN relaxation, 128 runs (160 atoms): 82 to 822 s each on 16 vCPUs (AMD EPYC, Intel Xeon).", "HSE06 single point, 4 runs (160 atoms): 378 to 899 s each on 16 vCPUs (AMD EPYC, Intel Xeon)."]}